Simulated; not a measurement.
{"formula": "YMnC2", "space_group": "Amm2", "property": "relaxed structure and formation energy", "method": {"name": "r²SCAN", "program": "dft", "known_error": "On magnetic metals in our tests, it missed measured formation enthalpies by 0.08 eV per atom and volumes by 2% on average. Its competing phases and elements may have used any of our builds. Put on one zero, their energies agreed within 0.13 meV per atom in nine of ten, but about one magnetic run in fifty ended in another state."}, "notes": ["A learned potential took the relaxation's first steps, and DFT finished it. No distortion of lower symmetry was looked for, except any that an order of spins or orbitals brings, so the crystal may be unstable against one.", "In our tests the cohesive energies of 22 transition metals missed by 0.4 eV per atom on average, and a compound carries its elements' errors in proportion.", "The states at the Fermi level are averaged over about 0.1 eV.", "The formation energy is relative to hcp Y (ferromagnetic in r²SCAN, unlike the real metal; the moments lower that metal by about 40 meV per Y atom), antiferromagnetic δ-Mn (lower in r²SCAN than its usual form) and graphite.", "r²SCAN can give a metal moments that are too large, or that the real one lacks, and can choose the wrong order."], "caution": "Some of these results are doubtful; see the notes after them.", "values": {"formation_energy_eV_per_atom": -0.359, "energy_above_hull_meV_per_atom": 0, "cohesive_energy_eV_per_atom": 6.0, "band_gap_eV": 0.0, "states_at_fermi_level_per_eV_per_atom": 0.3, "unenhanced_sommerfeld_coefficient_mJ_per_K2_per_mol_of_atoms": 0.7, "density_g_per_cm3": 5.45, "volume_Å3_per_atom": 12.78, "magnetic_order": "ferromagnetic", "kind_of_order_is_decided_in_this_method": true, "net_moment_μB_per_formula_unit": 2.49, "dimensions_of_bonding": 3, "is_polar": true, "nearest_neighbours_Å": {"C–C": 1.41, "Mn–C": 1.98, "Y–C": 2.61}, "neighbours": {"Y": "8 C (4 at 2.61 and 4 at 2.75 Å) and 6 Mn (4 at 3.00 and 2 at 3.05 Å)", "Mn": "4 C (2 at 1.98 and 2 at 2.02 Å) and 6 Y (4 at 3.00 and 2 at 3.05 Å)", "C": "1 C at 1.41 Å, 2 Mn at 1.98 and 2.02 Å and 4 Y (2 at 2.61 and 2 at 2.75 Å)"}, "shortest_distances_of_other_pairs_Å": {"Y–Y": 3.62, "Mn–Mn": 3.62}, "lowest_mixture_of_other_formulas": [{"formula": "Y10Mn13C18", "space_group": "I-43m", "share_of_atoms": 0.788, "formation_energy_eV_per_atom": -0.353, "structure_is_from": "the Materials Project"}, {"formula": "Y4C7", "space_group": "P2_1/c", "share_of_atoms": 0.159, "formation_energy_eV_per_atom": -0.451, "structure_is_from": "the Materials Project"}, {"formula": "C", "share_of_atoms": 0.053}], "energy_above_that_mixture_meV_per_atom": -10}, "structure": {"cell": {"a": 3.623, "b": 4.636, "c": 6.084}, "sites": [["Y", "2a", 0, 0, 0], ["Mn", "2b", 0.5, 0, 0.4034], ["C", "4e", 0.5, 0.1524, 0.7138]], "relaxed_in": "r²SCAN", "before_relaxation": {"source": "a calculated one from the Open Quantum Materials Database", "space_group": "Amm2", "cell": {"a": 3.626, "b": 4.613, "c": 6.033}, "sites": [["Y", "2a", 0, 0, 0], ["Mn", "2b", 0.5, 0, 0.3993], ["C", "4e", 0.5, 0.1536, 0.7125]]}}, "notes_on_the_results": {"notes": ["The hull is built from a list of measured and predicted phases of these elements, in the same method. Most of those were relaxed by a learned potential and then loosely by DFT, which in a few left the potential's cell as it was. Where a further search of such a phase's structure and magnetic order ended lower and lowers the hull, that result counts.", "Through its 8 C, Y shares faces with 2 Y, edges with 4 Y and 8 Mn, and corners with 8 Y. Through its 4 C, Mn shares edges with 8 Y, and corners with 4 Mn (Mn–C–Mn 146°).", "Learned potentials relaxed some other structures of this formula and put them higher, and DFT didn't calculate them, so one may still be lower. The nearest is in space group Cmcm, and is estimated to lie about 35 meV per atom higher.", "The relaxed crystal is itself among the listed phases, one built by analogy with a form of YNiC₂.", "Its electrons could fill whole bands, but these overlap the next by at least 1.17 eV."]}, "run_times": {"relaxation_and_ground_state": ["The learned potential PET-OMat, first guess at the structure, which DFT may not use (4 atoms): 7 s on 4 vCPUs (AMD EPYC).", "r²SCAN single point, 16 runs: from 5 s (4 atoms, 180 k-points, spin-polarised) to 21 s (8 atoms, 300 k-points, spin-polarised, light settings) on 4 vCPUs, summing to 3.3 min.", "r²SCAN single point, 5 runs (spin-polarised): from 11 s (16 atoms, 160 k-points, light settings) to 41 s (16 atoms, 1,080 k-points) on 16 vCPUs (AMD EPYC), summing to 96 s.", "r²SCAN relaxation, 7 runs (spin-polarised): from 9 s (4 atoms, 800 k-points, 6 steps) to 28 s (4 atoms, 4,320 k-points, 5 steps) on 16 vCPUs (AMD EPYC), summing to 2.0 min.", "r²SCAN single point with band energies (4 atoms, 4,320 k-points, bands at 622 k-points, spin-polarised): 16 s on 16 vCPUs (AMD EPYC).", "Together these used 76 vCPU-minutes."]}}